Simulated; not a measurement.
{"formula": "Y6Rh2In", "space_group": "Immm", "property": "plasma frequency and Fermi velocity", "method": {"name": "r²SCAN", "program": "The DFT code and BoltzTraP2 26.3.1", "known_error": "In our tests on 28 metals, its plasma frequencies missed the measured ones by 13% in the median and were mostly too high, most of all in the magnets Fe and FeSn, at 1.7 and 2.6 times the measured."}, "notes": ["BoltzTraP2 interpolated the bands from 591 irreducible k-points. The sums over the Fermi surface are at 300 K, without spin–orbit coupling. The plasma frequency is Drude's, unscreened. All electrons are taken to have one mean free path λ, which isn't calculated. Correlations that make electrons heavier are left out."], "structure": {"cell": {"a": 9.441, "b": 9.728, "c": 10.311}, "sites": [["Y", "8l", 0, 0.2983, 0.2368], ["Y", "8m", 0.1905, 0, 0.1719], ["Y", "8n", 0.2871, 0.3185, 0], ["Rh", "4g", 0, 0.1657, 0], ["Rh", "4i", 0, 0, 0.3709], ["In", "2b", 0, 0.5, 0.5], ["In", "2d", 0.5, 0, 0.5]], "relaxed_in": "r²SCAN", "starting_structure": "a calculated one from the Alexandria database"}, "values": {"plasma_frequency_eV": 1.5, "rms_fermi_velocity_1e5_m_per_s": 1.79, "resistivity_times_mean_free_path_1e-16_ohm_m2": 43.2, "lowest_plasma_frequency_eV": 1.3, "highest_plasma_frequency_eV": 1.75, "resistivity_times_mean_free_path_along_best_axis_1e-16_ohm_m2": 31.2, "resistivity_times_mean_free_path_along_worst_axis_1e-16_ohm_m2": 61.2}, "ground_state": {"method": "r²SCAN", "program": "dft", "energy_above_hull_meV_per_atom": 6, "magnetic_order": "none"}, "notes_on_the_results": {"notes": ["The plasma frequency is 1.75 eV along a, 1.43 along c and 1.30 along b, with a root mean square of 1.50. On their own k-mesh, these sums have 0.71 states per eV and atom at the Fermi level.", "The resistivity times λ is 31.2 × 10⁻¹⁶ Ω m² along a, 47.3 along c and 61.2 along b, with a harmonic mean of 43.2."]}, "run_times": {"this_property": ["r²SCAN single point with band energies, 7 runs (18 atoms, 96 k-points): from 18 s (bands at 38 k-points) to 67 s (bands at 591 k-points) on 16 vCPUs (AMD EPYC), summing to 5.1 min.", "BoltzTraP2, band interpolation and Boltzmann transport, 4 runs (18 atoms): from 2 s (8 bands, 38 irreducible k-points) to 4 s (9 bands, 591 irreducible k-points) on 4 vCPUs, summing to 12 s.", "Together these used 82 vCPU-minutes."]}}